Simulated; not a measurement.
{"formula": "Na3ScNp2S6", "space_group": "C2/m", "property": "orbital make-up of the electronic states", "method": {"name": "r²SCAN, with Löwdin's projections of the states", "program": "our DFT code", "known_error": "In our tests on 61 crystals, our DFT code and VASP agreed within 0.05 eV on a centre and 1 point on a share nine times in ten, but another choice of orbitals often changes a share by 10 to 60% of itself, and typically moves a centre by 0.1 eV, or by 0.3 for an early metal's d and 0.7 for a metal's p."}, "notes": ["Our DFT code projects the states on free atoms' orbitals, made orthogonal by Löwdin's method, and our own script averages over energy, so counts and shares are approximate.", "A shell's centre is the mean energy of the middle 80% of its filled states, over all its element's atoms, and its marks are the means around their 10% and 90% points. Its count includes its share of the bonds, so a formally empty shell has one too.", "In reality the 5f states of Np are much changed by spin–orbit coupling and by correlation, which are left out, so their figures are only a rough guide.", "The shares of the highest filled and the lowest empty state are means over any states that are degenerate with them. Those within 0.3 eV can differ, since a flatter band nearby can outweigh that state.", "The rest of the states lies in shells that aren't named, such as most elements' outer s, or in no orbital, as between the atoms. Most metals' empty p shells aren't projected on, so their neighbours' counts and shares take in part of that weight.", "The d shells of Sc and Np are wide enough to take in part of the neighbours' states, so their weight in the filled states can be too high.", "The remaining notes are on the crystal's structure and ground state.", "A partly filled 5f shell has several states in r²SCAN, and a calculation can end in one that is up to 0.1 eV per atom above the lowest, with another gap and another ranking of the magnetic orders.", "The ground state's moments on neptunium are the spins alone, without the orbital moments that spin–orbit coupling brings. The real moments on neptunium, and their order, may be quite different, or they may vanish.", "r²SCAN puts the filled 5f levels of neptunium too high and the empty ones too low, so the real gap may be much wider than r²SCAN's.", "With spin–orbit coupling a gap in r²SCAN is usually too narrow, so it needn't be nearer the real one than the gap without.", "r²SCAN can choose the wrong magnetic order, or give one to a crystal that really has none."], "caution": "The crystal's structure or ground state is in some doubt; see the notes after the results.", "values": {"filled_shells": {"Sc 3d": {"electrons_per_atom": 1.6, "centre_eV": null, "lower_mark_eV": null, "upper_mark_eV": -1.9}, "Np 6d": {"electrons_per_atom": 2.0, "centre_eV": null, "lower_mark_eV": null, "upper_mark_eV": -2.6}, "Np 5f": {"electrons_per_atom": 4.2, "centre_eV": -0.77, "lower_mark_eV": -2.4, "upper_mark_eV": -0.3}, "S 3p": {"electrons_per_atom": 4.8, "centre_eV": -3.43, "lower_mark_eV": -4.6, "upper_mark_eV": -2.5}}, "shares_within_0.3_eV_of_the_valence_band_top_percent": {"Np 5f": 76, "S 3p": 18, "Np 6d": 3, "Sc 3d": 2, "the rest": 1}, "shares_within_0.3_eV_of_the_conduction_band_bottom_percent": {"Np 6d": 42, "Sc 3d": 32, "S 3p": 10, "Np 5f": 6, "the rest": 9}, "shares_of_the_highest_filled_state_percent": {"Np 5f": 67, "S 3p": 30, "Np 6d": 2, "the rest": 1}, "shares_of_the_lowest_empty_state_percent": {"Np 6d": 48, "Sc 3d": 33, "S 3p": 8, "Np 5f": 1, "the rest": 10}, "other_spins_edge_below_the_valence_band_top_eV": 2.11, "other_spins_edge_above_the_conduction_band_bottom_eV": 0.34, "top_and_bottom_have_opposite_spins": false}, "structure": {"cell": {"a": 6.915, "b": 11.983, "c": 6.988, "beta": 109.32}, "sites": [["Na", "2a", 0, 0, 0], ["Na", "4g", 0, 0.3334, 0], ["Sc", "2d", 0, 0.5, 0.5], ["Np", "4h", 0, 0.1667, 0.5], ["S", "4i", 0.2605, 0, 0.725], ["S", "8j", 0.2335, 0.3424, 0.7275]], "relaxed_in": "r²SCAN", "starting_structure": "a calculated one from the Alexandria database"}, "ground_state": {"method": "r²SCAN", "program": "our DFT code", "energy_above_hull_meV_per_atom": 13, "magnetic_order": "ferromagnetic", "kind_of_order_is_decided_in_this_method": false}, "notes_on_the_results": {"notes": ["Part of Sc 3d lies far down, among the s bands, which pull its lower mark down to −9.2 eV, and can pull its centre too, which comes out at −3.72 eV, so neither is given as a value.", "Part of Np 6d lies far down, among the s bands, which pull its lower mark down to −13.2 eV, and can pull its centre too, which comes out at −5.19 eV, so neither is given as a value.", "Energies are from the valence-band top, and states are counted down to −12 eV, or −17 for Sc 3d, Np 6d and S 3p. A shell may have gaps between its marks, so its centre is a mean and needn't be a level. Weight in a distant band can pull a mark far out, and the centre too.", "The remaining notes are on the crystal's structure and ground state.", "The magnetic order is undecided, since the lowest states are too close to rank with confidence.", "The gap depends on the order: in r²SCAN and on the same k-points, another state, with opposed spins and no net moment, has a gap that is 0.13 eV wider."]}, "run_times": {"this_property": ["Our DFT code, r²SCAN single point with density of states (12 atoms, 5×5×5 k-mesh, 900-point k-mesh for the density of states, spin-polarised): 6.7 min on 16 vCPUs (Intel Xeon)."]}}